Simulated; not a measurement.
{"formula": "Ca3Zn3In", "space_group": "C2/m", "property": "optical response and colour of a metal", "method": {"name": "r²SCAN", "program": "dft", "known_error": "In our tests on 21 metals, its reflectance near 633 nm missed the measured one by 4 percentage points in the median, but by 19 to 28 in copper, TiN and AuAl₂, and in an earlier test by 38 in VN."}, "notes": ["The spectrum is that of independent particles, without local fields or spin–orbit coupling. The free electrons' damping isn't calculated, but taken as 0.1 eV. The transitions between bands are smeared by 0.1 eV, and their lifetimes, which would smooth peaks and dips, are left out.", "A reflectance is a flat surface's at normal incidence, and the colour is that of its mirror reflection in daylight. They and ε are means over polarisations. The film is free-standing and has that mean ε, and the sunlight is AM1.5G. The sphere is far smaller than the wavelength, and a value for a range is a mean over photon energy.", "The lowest plasmon is taken as the first energy at which ε₁ rises through zero with an ε₂ under 2, or under 5 if that zero is sharp. The strongest peak of energy loss can lie far higher. Over 8 eV ε₁ often grazes zero, so the plasmon can be many eV wide, and another zero could have counted. Its energy hasn't been tested against measurement."], "values": {"unscreened_plasma_energy_of_free_electrons_eV": 3.52, "least_unscreened_plasma_energy_over_polarisations_eV": 2.79, "polarisation_of_plasmon_and_onset": "in the direction in which the crystal conducts best", "lowest_plasmon_eV": 10.83, "interband_onset_eV": null, "reflectance_percent": {"450 nm": 56, "550 nm": 62, "633 nm": 68, "650 nm": 68}, "permittivity_at_633_nm": {"ε1": -11, "ε2": 11}, "interband_ε2": {"0.5 eV": 94, "0.75 eV": 52, "1 eV": 32, "1.25 eV": 25, "1.5 eV": 19, "2 eV": 10, "3 eV": 6.1, "5 eV": 4.3}, "plasmonic_quality_−ε1/ε2_at_633_nm": 0.95, "colour_CIELAB": {"L*": 83, "a*": 2, "b*": 6, "C*": 7}, "sunlight_absorbed_by_an_opaque_piece_percent": 32, "daylight_through_a_10_nm_film_percent": 39, "width_of_hyperbolic_range_eV": 0.0, "absorption_of_a_small_sphere_in_water_um2_per_um3": {"400 to 700 nm": 31, "700 to 1350 nm": 5.0}, "mean_interband_ε2_from_800_to_2500_nm": 40}, "structure": {"cell": {"a": 11.354, "b": 4.455, "c": 14.917, "beta": 109.47}, "sites": [["Ca", "4i", 0.0259, 0, 0.3809], ["Ca", "4i", 0.1073, 0, 0.9227], ["Ca", "4i", 0.2459, 0, 0.2274], ["Zn", "4i", 0.3817, 0, 0.4601], ["Zn", "4i", 0.4047, 0, 0.9231], ["Zn", "4i", 0.4591, 0, 0.7701], ["In", "4i", 0.2561, 0, 0.5987]], "relaxed_in": "r²SCAN", "starting_structure": "a calculated one from the Alexandria database"}, "ground_state": {"method": "r²SCAN", "program": "dft", "energy_above_hull_meV_per_atom": 57, "magnetic_order": "none"}, "notes_on_the_results": {"notes": ["The free electrons' plasma energy is 3.52 eV (4.5 along b, 3.1 perpendicular to the ab plane and 2.8 along a). The plasmon is given for light polarised in the direction in which the crystal conducts best. With the transitions between bands, the lowest plasmon lies at 10.83 eV, where that polarisation's ε₁ rises through zero and ε₂, with the free electrons' part, is 0.35.", "For light polarised in the direction in which the crystal conducts best, the ε₂ of the transitions between bands is already over 1 at 0.3 eV, the lowest energy that is looked at, so no onset is given. A clear window, in which it stays under 1 just above the plasmon, is looked for only where the plasmon lies under 5 eV.", "At 633 nm, by axis, ε is −13 + 10i at 38° from c, −12 + 12i at 19° from a and −7.3 + 11i along b. Depending on the polarisation, the reflectance runs from 61 to 73%, a contrast of 12 points.", "The absorption of a small sphere of it in water has no strong, clear peak between 0.5 and 5 eV, but rises to 98 μm² per μm³ by 5 eV. The sphere's plasmon needs ε₁ near −3.5 and a small ε₂."]}, "run_times": {"this_property": ["r²SCAN single point with independent-particle optics (14 atoms, 200 k-points, 100-point k-mesh for the optics, 210 bands, k·p interpolation between the k-points): 84 s on 16 vCPUs (AMD EPYC)."]}}